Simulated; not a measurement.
{"material": "PtSn₄ on 6H-SiC(0001)", "family": "contacts to silicon carbide", "design": {"semiconductor": "6H-SiC", "face": "(0001)", "contact": "PtSn4"}, "name": "PtSn₄ on 6H-SiC(0001)", "semiconductor": "6H-SiC", "semiconductor_face": "(0001)", "contact": "PtSn4", "contact_structure": "relaxed from COD 1522862", "contact_space_group": "Ccce", "spin": "none, so any magnetic order is left out", "terminating_element": null, "segregated_element": null, "method": "Periodic cells of alternating semiconductor and contact, each with two interfaces and its own orientation of the contact, which takes the strain. The learned potential PET-MAD chose each cell's endings and arrangement. Our DFT code then relaxed all but the semiconductor's middle in r²SCAN (PAW, 480 eV). A barrier joins r²SCAN's Fermi level to the bulk's HSE06 band edges through the electrostatic potential in that middle, with spin–orbit coupling in the valence edge. It is the named face's, and the interface energy is the mean of that face's and the opposite one's. The interface energy is against the bulk semiconductor and the strained contact, whose strain energy is the learned potential's, at the chemical potentials given, which are in the middle of any range that is left free, and against the pure element for any added atoms. That with no reservoir has each cell at the potentials that favour it least, of those that the two crystals allow. A relaxation has settled once its forces are under 0.12 eV/Å and the next step promises under 0.03 eV, or once they are under 0.35 eV/Å and two steps have gained under 0.03 eV.", "check_against_measurements": {"summary": "This method failed its comparison with measurements on such contacts. Against 8 published barriers of cleanly laid or reacted contacts on bare 6H-SiC, it was 0.39 eV off (root mean square), and 0.18 eV too high on average. Seven more, on oxygen-covered 3C-SiC, were 0.71 eV too low. Over all 15, the difference between two contacts was 0.51 eV off, which is worse than the 0.41 eV of predicting none, and had the right sign in only 12 of 23 pairs that differ by 0.2 eV or more. Most compounds, and interface energies, are unchecked. The calculated gaps are 0.11 to 0.14 eV under the measured ones in Hara's thesis (Kyoto University). So these values are this method's, and aren't known to be a real contact's.", "properties": {}}, "notes": ["with one cell, the barrier is that of the arrangement found, and another search could give a different one", "on this polar face the barrier is rough, as the potential's slope in the semiconductor's middle is followed in a straight line to the face", "every interface is clean and at 0 K; the search lets the outer 3 to 4 Å of each crystal mix, which for a reactive metal can take up most or all of the contact, as that may be only 11 Å thick", "the search is short and can miss the lowest arrangement, and the barriers have no image lowering or band bending", "the k-mesh is shifted to leave out the zone's centre, so states at a band's very edge aren't sampled; a negative barrier means that the Fermi level lies in the band, and its size is rough", "VASP supplied the band edges' small steps from the k-mesh to the true extrema, and the spin–orbit shift", "the search could add or remove outer atoms, so the element that meets the contact needn't be the one that usually ends this face"], "electron_barrier_eV": 1.15, "hole_barrier_eV": 1.76, "hse06_band_gap_eV": 2.91, "interface_energy_J_per_m2": 1.64, "interface_energy_with_no_reservoir_J_per_m2": 1.88, "values_are": "means over the cells", "cells_without_a_result": 0, "barrier_standard_error_eV": 0.27, "barrier_standard_error_is": "from the 0.27 eV by which such a contact's cells usually scatter", "chemical_potentials_against_the_elements_eV": {"Si": -0.36, "C": -0.36, "Pt": -0.8, "Sn": -0.2}, "cells": [{"contact_face": "(130)", "contact_strains_percent": [-4.4, -5.5], "area_angstrom2": 65.6, "formula": "C71Pt9Si72Sn28", "electron_barrier_eV": 1.15, "hole_barrier_eV": 1.76, "interface_energy_J_per_m2": 1.64, "rough_electron_barrier_at_the_opposite_face_eV": 1.48, "k_mesh": [4, 4, 1], "largest_force_eV_per_angstrom": 0.06, "relaxation_settled": true, "thickest_mixed_layer_angstrom": 0.0, "contact_atoms": 37, "contact_atoms_over_3.6_angstrom_from_the_semiconductors": 22, "structure_from_the_learned_potential": {"lattice_angstrom": [[6.153, 0.0, 0.0], [0.0, 10.658, 0.0], [1.804, -4.581, 36.033]], "species": ["Pt", "Sn", "Sn", "Sn", "Sn", "Sn", "Pt", "Sn", "Sn", "Pt", "C", "C", "C", "C", "C", "C", "C", "Si", "Si", "Si", "Si", "Si", "Si", "Si", "Si", "C", "C", "C", "C", "C", "C", "C", "C", "Si", "Si", "Si", "Si", "Si", "Si", "Si", "Si", "C", "C", "C", "C", "C", "C", "C", "C", "Si", "Si", "Si", "Si", "Si", "Si", "Si", "Si", "C", "C", "C", "C", "C", "C", "C", "C", "Si", "Si", "Si", "Si", "Si", "Si", "Si", "Si", "C", "C", "C", "C", "C", "C", "C", "C", "Si", "Si", "Si", "Si", "Si", "Si", "Si", "Si", "C", "C", "C", "C", "C", "C", "C", "C", "Si", "Si", "Si", "Si", "Si", "Si", "Si", "Si", "C", "C", "C", "C", "C", "C", "C", "C", "Si", "Si", "Si", "Si", "Si", "Si", "Si", "Si", "C", "C", "C", "C", "C", "C", "C", "C", "Si", "Si", "Si", "Si", "Si", "Si", "Si", "Si", "C", "C", "C", "C", "C", "C", "C", "C", "Si", "Si", "Si", "Si", "Si", "Si", "Si", "Si", "Pt", "Sn", "Sn", "Sn", "Pt", "Sn", "Sn", "Sn", "Pt", "Sn", "Sn", "Sn", "Sn", "Pt", "Sn", "Sn", "Sn", "Sn", "Pt", "Sn", "Sn", "Sn", "Sn", "Pt", "Sn", "Sn", "Sn"], "cartesian_positions_angstrom": [[4.511, 3.419, -14.361], [5.38, 6.098, -14.364], [4.519, 0.954, -12.811], [1.485, 0.858, -12.697], [3.119, 8.258, -12.588], [0.044, 8.668, -12.548], [1.318, 6.1, -12.551], [0.26, 3.582, -12.499], [3.152, 4.146, -12.298], [4.686, 6.243, -11.255], [4.595, 0.9, -10.442], [1.525, 0.887, -10.401], [3.058, 8.892, -10.389], [1.528, 6.19, -10.356], [0.011, 8.917, -10.326], [0.013, 3.518, -10.304], [3.054, 3.542, -10.237], [4.599, 9.785, -9.824], [3.059, 1.744, -9.801], [6.142, 1.736, -9.793], [1.545, 9.799, -9.792], [3.027, 7.131, -9.795], [0.091, 7.167, -9.742], [4.633, 4.378, -9.735], [1.515, 4.442, -9.687], [3.089, 7.093, -7.893], [4.607, 9.776, -7.898], [6.145, 1.764, -7.879], [3.073, 1.77, -7.881], [1.543, 9.771, -7.878], [6.146, 7.101, -7.863], [4.623, 4.46, -7.857], [1.531, 4.442, -7.821], [6.149, 10.651, -7.251], [4.611, 2.652, -7.248], [4.612, 8.008, -7.256], [1.546, 8.002, -7.25], [3.077, 0.0, -7.246], [1.532, 2.648, -7.238], [3.076, 5.329, -7.228], [0.001, 5.334, -7.213], [-0.002, -0.004, -5.348], [3.076, -0.001, -5.345], [1.536, 2.659, -5.342], [-0.003, 5.332, -5.33], [4.612, 2.666, -5.349], [3.077, 5.331, -5.339], [1.541, 7.99, -5.353], [4.613, 7.996, -5.354], [4.614, 9.771, -4.722], [1.538, 9.77, -4.725], [6.15, 1.773, -4.723], [4.614, 4.44, -4.717], [3.076, 1.774, -4.722], [1.538, 4.438, -4.719], [6.152, 7.11, -4.721], [3.078, 7.106, -4.721], [4.615, 9.77, -2.831], [1.538, 9.77, -2.831], [6.153, 1.776, -2.831], [4.615, 4.441, -2.831], [3.077, 1.776, -2.831], [1.538, 4.441, -2.831], [6.153, 7.105, -2.831], [3.077, 7.105, -2.831], [3.077, 8.882, -2.204], [6.153, 8.882, -2.204], [4.615, 0.888, -2.204], [3.077, 3.553, -2.204], [1.538, 0.888, -2.204], [6.153, 3.553, -2.204], [4.615, 6.217, -2.204], [1.538, 6.217, -2.204], [3.077, 8.882, -0.317], [6.153, 8.882, -0.317], [4.615, 0.888, -0.317], [3.077, 3.553, -0.317], [1.538, 0.888, -0.317], [6.153, 3.553, -0.317], [4.615, 6.217, -0.317], [1.538, 6.217, -0.317], [0.0, 0.0, 0.314], [3.077, 0.0, 0.314], [1.538, 2.664, 0.314], [0.0, 5.329, 0.314], [4.615, 2.664, 0.314], [3.077, 5.329, 0.314], [1.538, 7.993, 0.314], [4.615, 7.993, 0.314], [0.0, 0.0, 2.206], [3.077, 0.0, 2.206], [1.538, 2.664, 2.206], [0.0, 5.329, 2.206], [4.615, 2.664, 2.206], [3.077, 5.329, 2.206], [1.538, 7.993, 2.206], [4.615, 7.993, 2.206], [3.077, 8.882, 2.831], [6.153, 8.882, 2.831], [4.615, 0.888, 2.831], [3.077, 3.553, 2.831], [1.538, 0.888, 2.831], [6.153, 3.553, 2.831], [4.615, 6.217, 2.831], [1.538, 6.217, 2.831], [3.076, 8.883, 4.731], [6.155, 8.882, 4.733], [4.615, 0.889, 4.722], [3.074, 3.556, 4.725], [1.539, 0.878, 4.708], [6.155, 3.555, 4.723], [4.615, 6.228, 4.719], [1.535, 6.215, 4.728], [4.616, 9.772, 5.354], [1.54, 9.768, 5.359], [6.166, 1.77, 5.325], [4.616, 4.458, 5.332], [3.064, 1.771, 5.328], [1.536, 4.442, 5.361], [6.155, 7.105, 5.358], [3.071, 7.104, 5.35], [0.021, 1.768, 7.206], [3.058, 1.772, 7.212], [4.618, 4.466, 7.216], [3.065, 7.099, 7.241], [0.002, 7.105, 7.261], [4.618, 9.775, 7.259], [1.544, 9.769, 7.271], [1.535, 4.439, 7.276], [4.618, 2.666, 7.72], [4.599, 7.983, 7.863], [0.006, 10.669, 7.878], [3.081, 0.013, 7.881], [3.08, 5.332, 7.889], [1.535, 2.658, 7.886], [-0.004, 5.335, 7.901], [1.543, 7.988, 7.901], [4.622, 2.661, 9.522], [4.576, 7.975, 9.728], [3.09, 5.314, 9.806], [1.547, 7.991, 9.809], [0.005, 0.029, 9.808], [3.093, 0.038, 9.818], [1.528, 2.651, 9.848], [6.138, 5.329, 9.86], [4.626, 9.753, 10.351], [4.604, 4.33, 10.357], [3.171, 1.848, 10.377], [6.049, 1.836, 10.401], [1.552, 9.788, 10.418], [6.128, 7.153, 10.43], [1.544, 4.442, 10.435], [3.08, 7.076, 10.543], [4.477, 2.78, 12.272], [5.265, 8.612, 12.587], [2.083, 9.475, 12.987], [2.169, 4.422, 13.021], [3.18, 7.015, 13.047], [5.145, 5.16, 13.552], [6.196, 1.376, 13.889], [2.972, 1.36, 14.018], [0.096, 9.477, 14.886], [1.16, 6.935, 14.956], [4.13, 7.922, 15.522], [5.196, 3.301, 15.877], [2.015, 4.02, 16.236], [3.204, 1.642, 16.691], [2.074, 9.827, 16.765], [5.178, 10.518, 17.174], [4.156, 5.84, 17.504], [1.119, 6.716, 18.078], [0.039, 4.206, 18.3], [1.135, 1.701, 18.513], [4.098, 2.687, 19.046], [5.193, 8.532, 19.44], [2.132, 9.271, 19.836], [3.214, 6.799, 19.841], [1.944, 4.477, 20.305], [5.155, 5.243, 20.825], [4.114, 0.61, 20.988]]}, "structure_relaxed_in_r2scan": {"lattice_angstrom": [[6.153, 0.0, 0.0], [0.0, 10.658, 0.0], [1.676, -4.812, 35.994]], "species": ["Pt", "Sn", "Sn", "Sn", "Sn", "Sn", "Pt", "Sn", "Sn", "Pt", "C", "C", "C", "C", "C", "C", "C", "Si", "Si", "Si", "Si", "Si", "Si", "Si", "Si", "C", "C", "C", "C", "C", "C", "C", "C", "Si", "Si", "Si", "Si", "Si", "Si", "Si", "Si", "C", "C", "C", "C", "C", "C", "C", "C", "Si", "Si", "Si", "Si", "Si", "Si", "Si", "Si", "C", "C", "C", "C", "C", "C", "C", "C", "Si", "Si", "Si", "Si", "Si", "Si", "Si", "Si", "C", "C", "C", "C", "C", "C", "C", "C", "Si", "Si", "Si", "Si", "Si", "Si", "Si", "Si", "C", "C", "C", "C", "C", "C", "C", "C", "Si", "Si", "Si", "Si", "Si", "Si", "Si", "Si", "C", "C", "C", "C", "C", "C", "C", "C", "Si", "Si", "Si", "Si", "Si", "Si", "Si", "Si", "C", "C", "C", "C", "C", "C", "C", "C", "Si", "Si", "Si", "Si", "Si", "Si", "Si", "Si", "C", "C", "C", "C", "C", "C", "C", "C", "Si", "Si", "Si", "Si", "Si", "Si", "Si", "Si", "Pt", "Sn", "Sn", "Sn", "Pt", "Sn", "Sn", "Sn", "Pt", "Sn", "Sn", "Sn", "Sn", "Pt", "Sn", "Sn", "Sn", "Sn", "Pt", "Sn", "Sn", "Sn", "Sn", "Pt", "Sn", "Sn", "Sn"], "cartesian_positions_angstrom": [[4.554, 3.659, -14.422], [5.543, 6.209, -14.396], [4.651, 0.943, -12.715], [1.533, 0.903, -12.67], [3.111, 8.34, -12.608], [0.058, 8.672, -12.581], [1.469, 6.097, -12.565], [0.094, 3.691, -12.446], [2.912, 3.693, -12.429], [4.646, 6.24, -11.186], [4.607, 0.89, -10.407], [1.533, 0.886, -10.393], [3.063, 8.885, -10.384], [1.536, 6.179, -10.362], [0.012, 8.896, -10.346], [0.001, 3.524, -10.278], [3.051, 3.53, -10.277], [4.605, 9.771, -9.812], [3.066, 1.737, -9.773], [6.151, 1.735, -9.771], [1.545, 9.792, -9.789], [3.008, 7.131, -9.782], [0.084, 7.142, -9.768], [4.607, 4.374, -9.741], [1.524, 4.44, -9.7], [3.084, 7.094, -7.889], [4.61, 9.771, -7.893], [6.149, 1.765, -7.868], [3.075, 1.766, -7.869], [1.54, 9.768, -7.88], [6.143, 7.097, -7.883], [4.61, 4.456, -7.864], [1.533, 4.438, -7.828], [6.149, 10.65, -7.247], [4.612, 2.656, -7.245], [4.612, 8.002, -7.257], [1.539, 7.998, -7.254], [3.077, -0.005, -7.244], [1.535, 2.651, -7.234], [3.072, 5.33, -7.228], [-0.004, 5.33, -7.226], [-0.002, -0.002, -5.348], [3.076, -0.001, -5.345], [1.536, 2.662, -5.339], [-0.004, 5.333, -5.337], [4.613, 2.668, -5.347], [3.076, 5.333, -5.338], [1.538, 7.991, -5.355], [4.614, 7.994, -5.356], [4.614, 9.769, -4.722], [1.537, 9.769, -4.724], [6.151, 1.774, -4.722], [4.613, 4.442, -4.718], [3.076, 1.775, -4.721], [1.536, 4.44, -4.719], [6.151, 7.108, -4.722], [3.077, 7.107, -4.721], [4.615, 9.77, -2.831], [1.538, 9.77, -2.831], [6.153, 1.776, -2.831], [4.615, 4.441, -2.831], [3.077, 1.776, -2.831], [1.538, 4.441, -2.831], [6.153, 7.105, -2.831], [3.077, 7.105, -2.831], [3.077, 8.882, -2.204], [6.153, 8.882, -2.204], [4.615, 0.888, -2.204], [3.077, 3.553, -2.204], [1.538, 0.888, -2.204], [6.153, 3.553, -2.204], [4.615, 6.217, -2.204], [1.538, 6.217, -2.204], [3.077, 8.882, -0.317], [6.153, 8.882, -0.317], [4.615, 0.888, -0.317], [3.077, 3.553, -0.317], [1.538, 0.888, -0.317], [6.153, 3.553, -0.317], [4.615, 6.217, -0.317], [1.538, 6.217, -0.317], [0.0, 0.0, 0.314], [3.077, 0.0, 0.314], [1.538, 2.664, 0.314], [0.0, 5.329, 0.314], [4.615, 2.664, 0.314], [3.077, 5.329, 0.314], [1.538, 7.993, 0.314], [4.615, 7.993, 0.314], [0.0, 0.0, 2.206], [3.077, 0.0, 2.206], [1.538, 2.664, 2.206], [0.0, 5.329, 2.206], [4.615, 2.664, 2.206], [3.077, 5.329, 2.206], [1.538, 7.993, 2.206], [4.615, 7.993, 2.206], [3.077, 8.882, 2.831], [6.153, 8.882, 2.831], [4.615, 0.888, 2.831], [3.077, 3.553, 2.831], [1.538, 0.888, 2.831], [6.153, 3.553, 2.831], [4.615, 6.217, 2.831], [1.538, 6.217, 2.831], [3.078, 8.883, 4.728], [6.156, 8.883, 4.732], [4.616, 0.891, 4.72], [3.075, 3.558, 4.726], [1.541, 0.88, 4.706], [6.155, 3.556, 4.722], [4.616, 6.228, 4.715], [1.536, 6.215, 4.725], [4.617, 9.775, 5.356], [1.542, 9.771, 5.36], [6.168, 1.773, 5.328], [4.618, 4.461, 5.336], [3.066, 1.775, 5.331], [1.536, 4.444, 5.364], [6.155, 7.106, 5.36], [3.073, 7.105, 5.35], [0.025, 1.771, 7.203], [3.062, 1.778, 7.21], [4.619, 4.47, 7.217], [3.068, 7.102, 7.235], [0.001, 7.109, 7.26], [4.62, 9.777, 7.254], [1.548, 9.776, 7.267], [1.534, 4.444, 7.279], [4.626, 2.671, 7.732], [4.596, 7.988, 7.867], [0.008, 10.674, 7.883], [3.089, 0.021, 7.884], [3.082, 5.337, 7.893], [1.537, 2.662, 7.896], [-0.005, 5.34, 7.91], [1.547, 7.993, 7.896], [4.637, 2.676, 9.532], [4.569, 7.985, 9.732], [3.086, 5.327, 9.807], [1.552, 8.0, 9.798], [0.008, 0.037, 9.811], [3.1, 0.051, 9.82], [1.533, 2.661, 9.851], [6.139, 5.347, 9.885], [4.629, 9.761, 10.359], [4.599, 4.344, 10.383], [3.18, 1.865, 10.385], [6.06, 1.84, 10.426], [1.557, 9.791, 10.405], [6.129, 7.177, 10.416], [1.549, 4.446, 10.426], [3.067, 7.083, 10.54], [4.471, 2.787, 12.285], [5.272, 8.589, 12.575], [2.085, 9.482, 12.96], [2.163, 4.409, 13.008], [3.152, 7.026, 13.028], [5.086, 5.149, 13.572], [6.243, 1.393, 13.771], [3.006, 1.309, 14.01], [0.086, 9.501, 14.849], [1.157, 6.968, 14.992], [4.136, 7.916, 15.496], [5.199, 3.276, 15.857], [1.997, 4.02, 16.152], [3.18, 1.671, 16.681], [2.022, 9.861, 16.788], [5.096, 10.487, 17.104], [4.142, 5.778, 17.458], [1.073, 6.768, 18.07], [0.072, 4.228, 18.307], [1.146, 1.706, 18.525], [4.14, 2.656, 19.015], [5.12, 8.536, 19.347], [2.099, 9.226, 19.788], [3.177, 6.73, 19.796], [1.975, 4.416, 20.277], [5.18, 5.271, 20.848], [4.155, 0.596, 20.982]]}}], "notes_on_the_results": {"notes": ["the search could add or remove atoms at the chemical potentials given, as if from a reservoir, and the interface energy includes what that gained; had the two crystals been their only source, with pure elements left over, the same cells would give 1.88 J/m², or less if those elements reacted in turn"]}, "run_times": ["structure search with the learned potential PET-MAD (180 atoms): 556 s on 16 vCPUs (AMD EPYC).", "r²SCAN relaxation in our DFT code (180 atoms): 229 s on 16 vCPUs (Intel Xeon).", "r²SCAN single point in our DFT code (180 atoms): 715 s on 16 vCPUs (Intel Xeon)."]}